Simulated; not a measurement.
{"formula": "La10Ga5Cl4", "space_group": "I4/mcm", "property": "magnetic ground state among collinear orders", "method": {"name": "r²SCAN+rVV10", "program": "dft", "known_error": "On metals with no moment on V to Ni or in an f shell in our tests, it told rightly whether a magnet has a net moment or is an antiferromagnet in 4 of 7, gave moments to 7 of 18 that have no magnetic order, and made weak magnets' moments several times too large. Its competing phases and elements may have used any of our builds. Put on one zero, their energies agreed within 0.13 meV per atom in nine of ten, but about one magnetic run in fifty ended in another state."}, "notes": ["The moments are spins alone, and a site's is that within a sphere whose radius is about 0.4 of its atom's shortest bond.", "A label such as La1 counts that element's sites, in the structure's order."], "caution": "Some of these results are doubtful; see the notes after them.", "structure": {"cell": {"a": 8.028, "c": 31.946}, "sites": [["La", "8f", 0, 0, 0.1524], ["La", "16l", 0.1687, 0.6687, 0.2021], ["La", "16l", 0.1735, 0.6735, 0.0689], ["Ga", "4a", 0, 0, 0.25], ["Ga", "16l", 0.1202, 0.6202, 0.3682], ["Cl", "8f", 0, 0, 0.0549], ["Cl", "8h", 0.3603, 0.8603, 0]], "relaxed_in": "r²SCAN+rVV10", "starting_structure": "a measured one from the Crystallography Open Database"}, "values": {"magnetic_order": "ferrimagnetic", "kind_of_order_is_decided_in_this_method": false, "net_moment_μB_per_formula_unit": 0.16, "magnetisation_T": 0.004, "site_moments_μB": {"La1": -0.08, "La2": 0.04}, "spin_polarisation_at_fermi_level_percent": -9, "list_of_orders": [{"order": "weak moments", "energy_meV_per_magnetic_atom": -2.7}, {"order": "parallel spins", "energy_meV_per_magnetic_atom": -2.7}, {"order": "no moments", "energy_meV_per_magnetic_atom": 0}]}, "ground_state": {"method": "r²SCAN+rVV10", "program": "dft", "energy_above_hull_meV_per_atom": 0}, "notes_on_the_results": {"notes": ["By their coarse meshes of k-points, the list's energies can be several meV off.", "The polarisation is averaged over about 0.1 eV, and is negative since it favours the minority spin.", "The magnetic order is undecided, since the lowest states are too close to rank with confidence. The values are for one of them. Spins are opposed in all of the La1–La2 pairs at 3.38 Å and in none of the La2–La2 pairs at 3.58 Å. DFT often gives a metal weak moments that the real one lacks, so this one's may not be real.", "No state is clearly lower than this one, of those found from ten collinear starts. The list's distances and energies, per magnetic atom, are from rougher runs with fewer k-points, on the structure relaxed from parallel spins. With the full k-points, and relaxed only where that promised a gain, the best other state whose large spins aren't parallel, which has no moments, lies 3.6 meV per magnetic atom higher. One rougher run, whose opposed spins are slight within the atomic spheres, ended 1.4 meV per magnetic atom above parallel spins, and isn't counted among the other states. The atoms that count as magnetic here are 3/5 of the La."]}}